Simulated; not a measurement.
{"fragment": "Cl", "formula": "Cl", "covered_by": "Cl*, 10 in the cell, or 8.7 a nm²", "face": "NiSi₂(111)", "about": "Part of a network of reactions for the thermal atomic layer deposition of NiSi2 on itself. The slab was cut from the crystal at rev-vdW-DF2's lattice (a = 5.437 Å), and is 10.9 Å thick, with its lowest 50% of atoms held and Si outermost. In rev-vdW-DF2 it had the lowest surface energy of 18 endings of 9 low-index faces that aren't polar, each in its smallest cell, at chemical potentials midway between those of the film's equilibria with its two neighbouring solids. In rev-vdW-DF2's tests of this slab with Cl, CO and an adatom, a finer k-mesh than the energies' moved an energy of adsorption by up to 0.02 eV (2.5%), a wider cell (where the site was the same) by 0.009 eV (1.1%), and more held layers by 0.01 eV (1.2%), where the percentages are of those energies' mean size.", "method": "Plane-wave PAW DFT in our DFT code. rev-vdW-DF2 made the structures and vibrations, from starts that learned potentials proposed, and r²SCAN+rVV10, optB88-vdW and RPBE are single points on those structures. optB88-vdW is close kin to rev-vdW-DF2, so their agreement shows little. RPBE has no dispersion, so it binds large fragments too weakly, to the slab and to each other. A star marks what is adsorbed. Energies are electronic, with no zero-point energy unless they say so. PET-MAD ran with D3 dispersion. The slab is Ni36Si72, with its lowest 54 atoms held, in a cell of 1.15 nm² by 27.5 Å, with a dipole correction. Its k-mesh is 2×2 shifted for structures and 3×3 shifted for energies, which are extrapolated from a Gaussian smearing of 0.2 eV. Each energy had a search for lower electronic states. rev-vdW-DF2's also tested for a magnet, and the other methods have spin only where it found one. In a bond or a structure the slab's atoms are marked (s) and the layer's (l), and z is from the slab's highest atom under the layer alone. Atoms count as bonded within 1.22 times the sum of their covalent radii plus 0.1 Å, and hollows of different stacking aren't told apart. Wavenumbers are with the slab held still, so by the reduced mass the stretch of a bond to one of its atoms is too low, by up to about half where that atom is much the lighter. The layer is held still too, so the stretch of a heavy atom's bond to one of its light atoms can be several times too low. The layer's copies are spectators, and whatever the equation names is added to them. Every structure has that same count, which stay whole on the slab but are arranged anew, and its energy is taken against the layer alone, as its own search arranged it, which needn't be the lowest way. What is added can squeeze the spectators into the rest of a small cell, which can cost more than on a wide face at this coverage. Only a metal atom that is added, bare or in a complex, may bond to spectators, and not if one of its ligands is their like. Any other bond to one counts as another species, and so as another step. Whether such a layer would form, or last at a process's temperature, isn't tested here.", "the_layer_alone_in_rev-vdW-DF2": {"copies_by_their_bonds": {"Cl to 1 Si": 9, "Cl to 1 Ni and 1 Si": 1}, "it_rebuilds_the_face": "It moves atoms of the slab by up to about 1.0 Å."}, "known_errors": ["Against 9 binding energies of H, O and small molecules on Ru, Rh and Ir, derived from measurements, the mean absolute error was 0.33 eV (29% of the mean size) in rev-vdW-DF2, 0.49 (43%) in r²SCAN+rVV10, 0.33 (29%) in optB88-vdW and 0.29 (25%) in RPBE. In rev-vdW-DF2, all of them were too strong. RPBE's error is mostly that of NH₃ and two alkanes, which it binds too weakly or not at all. In rev-vdW-DF2, 7 differences between them of over 0.2 eV (0.61 on average) were 25% off, and 100% had the right sign. So rev-vdW-DF2 missed our pass mark (0.2 eV and 25%, with differences under 50% off and 85% right in sign). Trends between faces are barely tested. No measured case had a halogen, a precursor or a large ligand, or was on Mo or a compound.", "That check is of clean faces. Among spectators only two values were checked, water's binding among O on Ru and CO's barrier to burning among O on Rh (with 0.44 of a layer, against the measured 0.5), and the mean absolute error was 0.18 eV (20% of the mean size) in rev-vdW-DF2, 0.33 (37%) in r²SCAN+rVV10, 0.18 (21%) in optB88-vdW and 0.27 (30%) in RPBE. These are too few for a pass.", "A lower arrangement may exist. A fragment that is no step's reactant has seldom had such a start.", "Of 161 random states and tops on covered faces, a search twice as long from another seed found one lower by over 0.1 eV for 29 (18%), by 1.12 eV at most, and only a higher one for 25. It found one for 1 of the 2 that had none.", "In 14 random cases with no spin in the narrower cells, VASP's r²SCAN+rVV10 gave the saddles' heights over their two ends within 0.008 eV of this program's on average (1.0% of their mean size), and 0.04 eV at worst."], "search": "The learned potential PET-MAD relaxed 121 starts, and then 64 changes to the lowest. Some were set aside, as one of the slab's atoms left its site (1 start). Another learned potential relaxed the lowest again. DFT relaxed 5 of the proposed structures.", "reaction": "Cl(g) → Cl*", "its_energy_eV": {"covered": {"rev-vdW-DF2": -2.3, "r²SCAN+rVV10": -2.25, "optB88-vdW": -2.29, "RPBE": -1.39, "range": "0.91 eV, 44% of their mean size (0.05 eV without RPBE)", "signs": "agree"}, "clean": {"rev-vdW-DF2": -3.57, "r²SCAN+rVV10": -3.67, "optB88-vdW": -3.57, "RPBE": -3.21}}, "rise_from_the_clean_face_eV": {"rev-vdW-DF2": 1.27, "r²SCAN+rVV10": 1.42, "optB88-vdW": 1.28, "RPBE": 1.82, "range": "0.55 eV, 38% of their mean size (0.15 eV without RPBE)", "signs": "agree"}, "in_rev-vdW-DF2": {"bonded": "Cl to 1 Si", "bonded_on_the_clean_face": "Cl to 1 Si", "bonds_to_the_slab_Å": {"Cl1–Si(s)": [2.07]}, "bader_charge_e": -0.69, "work_function_eV": {"the_layer_alone": 5.73, "with_it": 5.68}, "to_the_nearest_spectators_Å": ["Cl1–Cl(l) 3.15", "Cl1–Cl(l) 3.29", "Cl1–Cl(l) 3.48"], "structure_Å": "Cl1 0.00 0.00 1.33; Si(s) 0.02 -0.20 -0.73; Cl(l) -0.73 -3.00 0.69; Cl(l) 1.83 2.74 1.40; Cl(l) 3.48 -0.02 1.39"}, "notes_on_the_results": {"doubts": ["Cl*, with the layer, moves an atom of the slab by about 1.06 Å, so it doesn't simply lie on the face as that was cut."]}, "run_times": ["a search for a fragment's layers with the learned potential PET-MAD (126 atoms): 3,204 s on 16 vCPUs (AMD EPYC).", "anneals by molecular dynamics, and relaxations with a learned potential, and not DFT, 2 runs (118 to 119 atoms): 46 to 71 s each on one shared H100.", "relaxations with a learned potential, and not DFT, 3 runs (118 to 119 atoms): 1 s each on one shared H100.", "rev-vdW-DF2 relaxation of a slab in our DFT code, 12 runs (118 to 119 atoms): 59 to 165 s each on 16 vCPUs (AMD EPYC, Intel Xeon).", "rev-vdW-DF2 single point on a slab in our DFT code, with a search for lower electronic states, 5 runs (118 to 119 atoms): 37 to 462 s each on 16 vCPUs (AMD EPYC, Intel Xeon).", "a search for a fragment's poses with the learned potential PET-MAD (109 atoms): 105 s on 16 vCPUs (AMD EPYC).", "a search for a fragment's poses among spectators with the learned potential PET-MAD (119 atoms): 1,057 s on 16 vCPUs (Intel Xeon).", "r²SCAN+rVV10 single point on a slab in our DFT code, with a search for lower electronic states, 2 runs (118 to 119 atoms): 181 to 282 s each on 16 vCPUs (AMD EPYC).", "optB88-vdW single point on a slab in our DFT code, with a search for lower electronic states, 2 runs (118 to 119 atoms): 57 to 92 s each on 16 vCPUs (AMD EPYC).", "RPBE single point on a slab in our DFT code, with a search for lower electronic states, 2 runs (118 to 119 atoms): 75 to 87 s each on 16 vCPUs (AMD EPYC, Intel Xeon).", "rev-vdW-DF2 force constants of an adsorbate by finite differences in our DFT code (119 atoms): 111 s on 16 vCPUs (AMD EPYC)."]}